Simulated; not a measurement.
{"step": "WO2Cl2* → WO2Cl* + Cl*", "covered_by": "Cl*, 10 in the cell, or 8.0 a nm²", "face": "tetragonal WSi₂(112)", "about": "Part of a network of reactions for the thermal atomic layer deposition of WSi2 on itself. The slab was cut from the crystal at rev-vdW-DF2's lattice (a = 3.226, c = 7.858 Å), and is 8.4 Å thick, with its lowest 57% of atoms held and Si outermost. In rev-vdW-DF2 it had the lowest surface energy of 19 endings of 9 low-index faces that aren't polar, each in its smallest cell, at chemical potentials midway between those of the film's equilibria with its two neighbouring solids. In rev-vdW-DF2's tests of this slab with Cl, CO and an adatom, a finer k-mesh than the energies' moved an energy of adsorption by up to 0.005 eV (0.3%), a wider cell (where the site was the same) by 0.04 eV (2.4%), and more held layers by 0.09 eV (5.5%), where the percentages are of those energies' mean size. Its outer atoms shift off their symmetric places, in patterns that lie within 0.02 eV a cell of one another. The film is taken to be this form of the crystal, though it may grow in another, or be amorphous.", "method": "Plane-wave PAW DFT in our DFT code. rev-vdW-DF2 made the structures and vibrations, from starts that learned potentials proposed, and r²SCAN+rVV10, optB88-vdW and RPBE are single points on those structures. optB88-vdW is close kin to rev-vdW-DF2, so their agreement shows little. RPBE has no dispersion, so it binds large fragments too weakly, to the slab and to each other. A star marks what is adsorbed. Energies are electronic, with no zero-point energy unless they say so. PET-MAD ran with D3 dispersion. The slab is W24Si60, with its lowest 48 atoms held, in a cell of 1.24 nm² by 25 Å, with a dipole correction. Its k-mesh is 2×2 shifted for structures and 3×3 for energies, which are extrapolated from a Gaussian smearing of 0.2 eV. Each energy had a search for lower electronic states. rev-vdW-DF2's also tested for a magnet, and the other methods have spin only where it found one. In a bond or a structure the slab's atoms are marked (s) and the layer's (l), and z is from the slab's highest atom under the layer alone. Atoms count as bonded within 1.22 times the sum of their covalent radii plus 0.1 Å, and hollows of different stacking aren't told apart. Wavenumbers are with the slab held still, so by the reduced mass the stretch of a bond to one of its atoms is too low, by up to about half where that atom is much the lighter. The layer is held still too, so the stretch of a heavy atom's bond to one of its light atoms can be several times too low. The layer's copies are spectators, and whatever the equation names is added to them. Every structure has that same count, which stay whole on the slab but are arranged anew, and its energy is taken against the layer alone, as its own search arranged it, which needn't be the lowest way. What is added can squeeze the spectators into the rest of a small cell, which can cost more than on a wide face at this coverage. Only a metal atom that is added, bare or in a complex, may bond to spectators, and not if one of its ligands is their like. Any other bond to one counts as another species, and so as another step. Whether such a layer would form, or last at a process's temperature, isn't tested here. Each reactant and product is at its lowest found, in a cell of its own with the whole layer. But WO2Cl2* was sought by landing the free molecule, so a lower form may lie behind a barrier. A path may pass through such a form, and the values still count from the given one.", "the_layer_alone_in_rev-vdW-DF2": {"copies_by_their_bonds": {"Cl to 1 Si": 9, "Cl to 1 Si and 1 W": 1}, "it_rebuilds_the_face": "It moves atoms of the slab by up to about 1.8 Å."}, "search": "The learned potential PET-MAD began 18 scans and 40 guesses with the bonds half made, tried tops in 96 further arrangements of the spectators, and refined the lowest. DFT tried 2 of its lowest paths, and a lower one may exist. Moves between sites, of the spectators too, are taken to be faster than the step.", "known_errors": ["Against 15 barriers of small molecules on Ru, Rh, Ir and NiAl, derived from measurements (three are those of functionals that match molecular beams, one of them RPBE), the mean absolute error was 0.41 eV (46% of the mean size) in rev-vdW-DF2, 0.50 (55%) in r²SCAN+rVV10, 0.35 (39%) in optB88-vdW and 0.16 (18%) in RPBE. On average rev-vdW-DF2 put the 7 from the gas 0.56 eV (77%) too low, the 5 splittings on the surface 0.29 eV (31%) too low and the 3 recombinations 0.28 eV (22%) too high. In rev-vdW-DF2, 29 differences between them of over 0.2 eV (0.87 on average) were 58% off, and 86% had the right sign. So rev-vdW-DF2 missed our pass mark (0.2 eV and 25%, with differences under 50% off and 85% right in sign). RPBE met it. Trends between faces are barely tested. No measured case had a halogen, a precursor or a large ligand, or was on Mo or a silicide.", "In all 26 whole reactions that were checked against tabulated enthalpies (of metal halides, carbonyls and RuO₄), all four methods put the way from the gaseous precursor to the film too far uphill, by a mean 1.6 to 1.9 eV a molecule (47% to 57% of the mean size). Their spread doesn't show this error, and how it's shared among the steps is unknown.", "That check is of clean faces. Among spectators only two values were checked, water's binding among O on Ru and CO's barrier to burning among O on Rh (with 0.44 of a layer, against the measured 0.5), and the mean absolute error was 0.18 eV (20% of the mean size) in rev-vdW-DF2, 0.33 (37%) in r²SCAN+rVV10, 0.18 (21%) in optB88-vdW and 0.27 (30%) in RPBE. These are too few for a pass.", "A lower arrangement may exist. A fragment that is no step's reactant has seldom had such a start.", "Of 161 random states and tops on covered faces, a search twice as long from another seed found one lower by over 0.1 eV for 29 (18%), by 1.12 eV at most, and only a higher one for 25. It found one for 1 of the 2 that had none.", "In 14 random cases with no spin in the narrower cells, VASP's r²SCAN+rVV10 gave the saddles' heights over their two ends within 0.008 eV of this program's on average (1.0% of their mean size), and 0.04 eV at worst."], "outcome": "The top is a saddle that was converged on DFT's forces, with a negative curvature along its mode. DFT relaxations from its two sides gave the structures before and after it. Those could stop at 0.05 eV/Å, so either may be a shelf and no true minimum.", "top_above_the_reactants_eV": {"covered": {"rev-vdW-DF2": 0.14, "r²SCAN+rVV10": 0.19, "optB88-vdW": 0.13, "RPBE": 0.16, "range": "0.06 eV, 39% of their mean size (0.06 eV without RPBE)"}, "clean": {"r²SCAN+rVV10": 0.78, "optB88-vdW": 0.74, "RPBE": 0.47}}, "top_above_the_free_molecule_eV": {"covered": {"r²SCAN+rVV10": -0.97, "optB88-vdW": -0.47, "RPBE": 2.35, "signs": "differ, but only by RPBE's"}, "clean": {"r²SCAN+rVV10": -2.54, "optB88-vdW": -2.23, "RPBE": -0.98}}, "rise_of_the_top_from_the_clean_face_eV": {"r²SCAN+rVV10": 1.57, "optB88-vdW": 1.77, "RPBE": 3.33, "signs": "agree"}, "entrance": "PET-MAD pressed the molecule through the layer onto the slab and lifted it off in several ways, and DFT relaxed only the highest point of the lowest one or two, with the height of its centre held and springs that keep its bonds from stretching far, which can raise it. A point whose layer then moved by over 0.8 Å is passed over, so the easiest way in may be lower. It lay 3.9 Å from the slab, and at 3.15 eV against the free molecule in rev-vdW-DF2. It was still 1.1 Å above the layer there, so that energy probably comes from bending the molecule or rearranging the layer, which weren't told apart. It may be a real cost of getting ready to bind, or may be the search's.", "rates": {"about": "By transition-state theory, at kT/h over the highest in free energy of the top and the two sides, with no tunnelling, diffusion or count of equivalent paths. Where two fragments meet, a constant is per site, and is to be multiplied by both coverages. The adsorbate's atoms vibrate harmonically on a rigid slab, with imaginary modes and those under 50 cm⁻¹ raised to that, which understates the entropy of what is loosely bound. They leave out the layer's own vibrations and the entropy of its arrangements. The products apart have no energy here, so no rise to them is counted.", "°C": [200, 300, 400], "forward": {"rev-vdW-DF2_zero_point_change_to_the_top_eV": -0.01, "rev-vdW-DF2_prefactor_over_the_top_at_300_°C_per_s": "2.8e+12", "log10_rate_constant_per_s": {"rev-vdW-DF2": [11.0, 11.2, 11.4], "r²SCAN+rVV10": [10.5, 10.8, 11.1], "optB88-vdW": [11.2, 11.4, 11.6], "RPBE": [10.8, 11.1, 11.3], "range": [0.7, 0.6, 0.5], "range_without_RPBE": [0.7, 0.6, 0.5]}}, "from_the_gas": {"about": "Of an ideal gas that is trapped at every collision, and then either leaves or takes this step, on 15 sites a nm². It assumes a free way to where the path begins, which may be a ready hole in the layer, so the real chance may be orders of magnitude lower.", "collisions_per_site_and_s_at_10_Pa": [4800.0, 4300.0, 4000.0], "log10_chance_per_collision_if_the_way_in_is_free": {"rev-vdW-DF2": [-1.7, -2.5, -3.0], "r²SCAN+rVV10": [0.0, 0.0, -0.2], "optB88-vdW": [-2.4, -3.1, -3.5], "RPBE": [-32.4, -27.8, -24.6], "range": [32.4, 27.8, 24.4], "range_without_RPBE": [2.4, 3.1, 3.3]}}}, "in_rev-vdW-DF2": {"apart": {"WO2Cl2*": "W to 5 Si and 2 W; Cl to 1 Si; O to 1 Si and 1 W; O to 2 Si", "Cl*": "Cl to 1 Si"}, "along_the_path": {"before": {"eV_against_the_top_on_the_structures_mesh": -0.14, "parting_W1–Cl2_Å": 2.6, "bonded": "W to 5 Si and 2 W; Cl to 1 Si; O to 1 Si and 1 W; O to 2 Si"}, "top": {"eV_against_the_top_on_the_structures_mesh": 0.0, "parting_W1–Cl2_Å": 3.25, "bonded": "W to 5 Si and 2 W; Cl to 1 Si; O to 1 Si and 1 W; O to 2 Si"}, "after": {"eV_against_the_top_on_the_structures_mesh": -0.01, "parting_W1–Cl2_Å": 3.53, "bonded": "W to 5 Si and 2 W; Cl to 1 Si; O to 1 Si and 1 W; O to 2 Si"}}, "at_the_top": {"bonds_to_the_slab_Å": {"W1–Si(s)": [2.51, 2.58, 2.59, 2.69, 2.89], "W1–W(s)": [2.95, 3.13], "Cl2–Si(s)": [2.1], "O4–Si(s)": [1.72], "O4–W(s)": [2.17], "O5–Si(s)": [1.74, 1.81]}, "own_bonds_Å": {"W1–Cl3": 2.28, "W1–O4": 2.02, "W1–O5": 2.16}, "bader_charge_e": -2.78, "bader_charges_e": {"W1": 1.18, "Cl2": -0.68, "Cl3": -0.45, "O4": -1.32, "O5": -1.51}, "work_function_eV": {"the_layer_alone": 5.82, "with_it": 5.69}, "wavenumbers_cm-1": "54 92 96 114 139 155 191 314 347 355 375 468 510 552 656", "to_the_nearest_spectators_Å": ["O5–Cl(l) 2.93", "O4–Cl(l) 3.05", "Cl2–Cl(l) 3.08"], "structure_Å": "W1 0.00 0.00 -0.44; Cl2 -2.77 0.77 1.07; Cl3 0.40 0.98 1.59; O4 1.31 -1.54 -0.49; O5 -1.04 -1.78 0.19; Si(s) -0.02 -0.20 -2.94; W(s) 2.44 -0.86 -2.21; W(s) -0.77 2.16 -2.29; Si(s) 1.67 1.59 -1.58; Si(s) -1.73 -1.77 -1.48; Si(s) 0.24 -2.87 -0.23; Si(s) -2.45 0.64 -1.01; Cl(l) 0.65 -3.70 1.62; Cl(l) 3.66 -2.84 0.95; Cl(l) -5.68 1.69 1.44"}}, "notes": ["In RPBE the reactant lies above the free molecule at this structure, so barriers and rates from that state mean little there."], "doubts": ["Some of these results are doubtful; see the notes after them."], "notes_on_the_results": {"doubts": ["WO2Cl2*, with the layer, moves an atom of the slab by about 1.8 Å, so it doesn't simply lie on the face as that was cut.", "In rev-vdW-DF2 1 of 5 starts of WO2Cl2* didn't stay as they were. The lowest of those moved an atom of the surface by 2.9 Å, 0.06 eV above the given state.", "On PET-MAD 13 of 112 starts of WO2Cl2* on the clean face broke up, so it may split as it lands. Its state is only the lowest that stayed whole.", "Cl*, with the layer, moves an atom of the slab by about 1.74 Å, so it doesn't simply lie on the face as that was cut.", "On a rigid slab the saddle has no imaginary mode, so its lowest one is left out of the rates.", "The top, with the layer, moves an atom of the slab by about 1.85 Å, so it doesn't simply lie on the face as that was cut."]}, "run_times": ["a search for a fragment's layers with the learned potential PET-MAD (102 atoms): 2,910 s on 16 vCPUs (AMD EPYC).", "anneals by molecular dynamics, and relaxations with a learned potential, and not DFT (94 atoms): 142 s on one shared H100.", "relaxations with a learned potential, and not DFT (94 atoms): 2 s on one shared H100.", "rev-vdW-DF2 relaxation of a slab in our DFT code, 5 runs (94 atoms): 66 to 220 s each on 16 vCPUs (AMD EPYC).", "rev-vdW-DF2 single point on a slab in our DFT code, with a search for lower electronic states, 3 runs (94 to 99 atoms): 21 to 281 s each on 16 vCPUs (AMD EPYC).", "a search for a fragment's poses with the learned potential PET-MAD (89 atoms): 1,208 s on 16 vCPUs (AMD EPYC).", "a search for a step's saddles with the learned potential PET-MAD, 2 runs (89 to 99 atoms): 828 to 1,555 s each on 16 vCPUs (AMD EPYC, Intel Xeon).", "a search for a fragment's poses among spectators with the learned potential PET-MAD (99 atoms): 2,225 s on 16 vCPUs (Intel Xeon).", "rev-vdW-DF2 search for a saddle and its ends in our DFT code, with the learned potential PET-MAD choosing the steps (99 atoms): 1,974 s on 16 vCPUs (Intel Xeon).", "r²SCAN+rVV10 single point on a slab in our DFT code, with a search for lower electronic states, 2 runs (94 to 99 atoms): 152 to 284 s each on 16 vCPUs (AMD EPYC, Intel Xeon).", "optB88-vdW single point on a slab in our DFT code, with a search for lower electronic states, 2 runs (94 to 99 atoms): 42 to 48 s each on 16 vCPUs (AMD EPYC).", "RPBE single point on a slab in our DFT code, with a search for lower electronic states, 2 runs (94 to 99 atoms): 49 to 53 s each on 16 vCPUs (AMD EPYC, Intel Xeon).", "rev-vdW-DF2 force constants of an adsorbate by finite differences in our DFT code (99 atoms): 878 s on 16 vCPUs (Intel Xeon)."]}